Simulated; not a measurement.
{"formula": "Pb3O4", "space_group": "P4_2/mbc", "property": "the band gap in LAK, TASK, mTASK or HLE17, semilocal stand-ins for a hybrid", "method": {"name": "a meta-GGA made for gaps, starting from the crystal as relaxed in r²SCAN", "program": "VASP 6.6.1", "settings": {"functional": "TASK"}, "run_in": "TASK", "in_general": "Each meta-GGA is self-consistent on the ground state's structure and magnetic order, without spin–orbit coupling. Against measured gaps, our mean signed errors for s–p semiconductors and for insulators over 4.5 eV were: TASK +0.1 and −0.5 eV, mTASK +0.4 and +0.5, LAK −0.2 and −2.4, HLE17 −0.3 and −1.7, and r²SCAN −0.6 and −2.5. All were low for oxides with empty d shells, and TASK averaged −0.7 in oxides and fluorides. VASP gives the levels, and our own scripts find the band edges. Any check in GPAW calls Libxc through a wrapper of our own for LAK and HLE17, and makes some of its PAW files afresh.", "caveats": ["With Tl, Pb or Bi, TASK's gaps lay 0.9 eV over the measured ones on average in our 15 tests, partly for want of spin–orbit coupling."]}, "notes": ["With Tl, Pb or Bi, TASK's gaps lay 0.9 eV over the measured ones on average in our 15 tests, partly for want of spin–orbit coupling."], "structure": {"cell": {"a": 8.902, "c": 6.631}, "sites": [["Pb", "4d", 0, 0.5, 0.25], ["Pb", "8h", 0.1453, 0.1641, 0], ["O", "8g", 0.3289, 0.8289, 0.25], ["O", "8h", 0.0945, 0.6342, 0]], "relaxed_in": "r²SCAN", "starting_structure": "a measured one from the Crystallography Open Database"}, "values": {"band_gap_in_TASK_in_eV": 2.05, "excess_of_the_least_direct_gap_over_the_band_gap_in_TASK_in_eV": 0.07}, "notes_on_the_results": {"notes": ["Band gap in TASK, by VASP, on the structure that r²SCAN gave: 2.05 eV, indirect, from M to Γ. The least direct gap is 2.12 eV, at Γ.", "Band gap in r²SCAN itself, by our DFT code in the ground state: 1.52 eV, indirect, from M to Γ."]}, "run_times": {"this_calculation": ["VASP, TASK ground state and band-edge search (28 atoms, 16 k-points): 39 min on 16 vCPUs (AMD EPYC)."]}}